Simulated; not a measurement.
{"formula": "CaCO3", "space_group": "R-3c", "property": "band gap under pressure", "method": {"name": "r²SCAN, from cells of slightly less and more volume with the shape and atoms relaxed, at 0 K", "program": "dft", "known_error": "In our tests of r²SCAN on nine mostly stiff crystals without moments, the gap's dE/d ln V was on average 1.0 eV from the measured one and its dE/dP 7 meV per GPa, though a soft crystal's error per GPa can be many times that."}, "notes": ["The remaining notes are on the crystal's structure and ground state.", "The gap in r²SCAN is typically 20 to 30% too narrow, by our tests."], "caution": "Some of these results are doubtful; see the notes after them.", "structure": {"cell": {"a": 5.003, "c": 16.966}, "sites": [["Ca", "6b", 0, 0, 0], ["C", "6a", 0, 0, 0.25], ["O", "18e", 0.2571, 0, 0.25]], "relaxed_in": "r²SCAN", "starting_structure": "a calculated one from the Materials Project"}, "values": {"gap_slope_with_pressure_meV_per_GPa": 21.0, "gap_slope_with_log_volume_eV": -1.66, "least_direct_gap_slope_with_log_volume_eV": -0.76, "hydrostatic_bulk_modulus_GPa": 79.3}, "measured": ["The measured bulk modulus is 76.1 GPa, a Voigt–Reuss–Hill average, at room temperature, from elastic constants by Brillouin spectroscopy, on a single crystal (Chen et al., American Mineralogist, 2001).", "Crystals usually soften as they warm, so a modulus that is measured at room temperature tends to lie below the true one at 0 K.", "Measured: bulk modulus 74.8 GPa (calcite, isotropic polycrystalline average).", "Measured: bulk modulus 73.3 GPa (295 K, Voigt-Reuss-Hill average of measured elastic constants).", "Measured: bulk modulus 73.2 GPa (calcite)."], "ground_state": {"method": "r²SCAN", "program": "dft", "energy_above_hull_meV_per_atom": 0, "band_gap_eV": 5.8, "magnetic_order": "none"}, "notes_on_the_results": {"notes": ["With 2% less and more volume (steps of 0.02 in ln V), and the shape and atoms relaxed, the pressure changes by +1.66 and −1.52 GPa, which is a bulk modulus of 79.3 GPa. Each 1% of volume changes a by 0.18% and c by 0.64%.", "The r²SCAN gap changes by +31 meV when squeezed and by −36 meV when stretched, so dE/d ln V is −1.66 eV and dE/dP is 21.0 meV per GPa.", "The least direct gap changes by +15 meV when squeezed and by −16 meV when stretched, so its dE/d ln V is −0.76 eV and its dE/dP is 9.6 meV per GPa.", "A slope of under 1 eV in the volume is within the method's error, so even its sign is unsure.", "The remaining notes are on the crystal's structure and ground state.", "The crystal's relaxation began in space group P2_1/c with 20 atoms in the primitive cell, and ended within 0.03 Å of the higher symmetry of space group R-3c."]}, "run_times": {"this_property": ["r²SCAN relaxation in a fixed cell, 5 runs (10 atoms, 320 k-points): from 4 s (1 step) to 8 s (2 steps) on 16 vCPUs (AMD EPYC), summing to 30 s.", "r²SCAN single point with band energies, 3 runs (10 atoms, 108 k-points, bands at 41 k-points): 11 s each on 4 vCPUs (AMD EPYC), summing to 33 s.", "Together these used 10 vCPU-minutes."]}}